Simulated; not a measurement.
{"formula": "GaIr2O6", "space_group": "P321", "property": "orbital make-up of the electronic states", "method": {"name": "r²SCAN, with Löwdin's projections of the states", "program": "our DFT code", "known_error": "In our tests on 61 crystals, our DFT code and VASP agreed within 0.05 eV on a centre and 1 point on a share nine times in ten, but another choice of orbitals often changes a share by 10 to 60% of itself, and typically moves a centre by 0.1 eV, or by 0.3 for an early metal's d and 0.7 for a metal's p."}, "notes": ["Our DFT code projects the states on free atoms' orbitals, made orthogonal by Löwdin's method, and our own script averages over energy, so counts and shares are approximate.", "A shell's centre is the mean energy of the middle 80% of its filled states, over all its element's atoms, and its marks are the means around their 10% and 90% points. Its count includes its share of the bonds, so a formally empty shell has one too.", "What a shell has below the lowest energy that is counted, as in the 2s bands of N, O and F, is left out, so its count can be short.", "Energies are from the Fermi level, and states are counted down to −12 eV, or −17 for Ga 4s. A shell may have gaps between its marks, so its centre is a mean and needn't be a level. Weight in a distant band can pull a mark far out, and the centre too.", "Densities of states are of both spins, and are converged to about 5%, except beside narrow peaks and in dips. Those at the Fermi level are averaged over about 0.1 eV, so beside a steep edge they take in its tail.", "The rest of the states lies in shells that aren't named, such as most elements' outer s, or in no orbital, as between the atoms. Most metals' empty p shells aren't projected on, so their neighbours' counts and shares take in part of that weight.", "These states are calculated without spin–orbit coupling, which would split Ir 5d.", "The remaining notes are on the crystal's structure and ground state.", "Without a U, r²SCAN can turn an insulating oxide or halide with moments into a metal.", "The magnetic orders were compared without spin–orbit coupling, which is strong on Ir, and can change which is lowest.", "r²SCAN can give a metal moments that are too large, or that the real one lacks, and can choose the wrong order."], "caution": "The crystal's structure or ground state is in some doubt; see the notes after the results.", "structure": {"cell": {"a": 8.649, "c": 4.251}, "sites": [["Ga", "1a", 0, 0, 0], ["Ga", "2d", "1/3", "2/3", 0.4941], ["Ir", "3e", 0.3465, 0, 0], ["Ir", "3f", 0.6804, 0, 0.5], ["O", "6g", 0.103, 0.221, 0.2366], ["O", "6g", 0.1133, 0.572, 0.2524], ["O", "6g", 0.2164, 0.4465, 0.7359]], "relaxed_in": "r²SCAN", "starting_structure": "a calculated one from the Alexandria database"}, "values": {"filled_shells": {"Ga 4s": {"electrons_per_atom": 0.5, "centre_eV": -7.08, "lower_mark_eV": -8.8, "upper_mark_eV": -1.9}, "Ga 4p": {"electrons_per_atom": 0.6, "centre_eV": -5.83, "lower_mark_eV": -8.1, "upper_mark_eV": -2.2}, "Ir 5d": {"electrons_per_atom": 6.6, "centre_eV": -3.75, "lower_mark_eV": -7.8, "upper_mark_eV": -0.4}, "O 2p": {"electrons_per_atom": 4.8, "centre_eV": -4.6, "lower_mark_eV": -7.8, "upper_mark_eV": -1.4}}, "states_at_the_fermi_level_per_eV_per_atom": 0.47, "mean_states_per_eV_per_atom_in_ranges_from_the_fermi_level": {"−1.5 to 0 eV": 0.53, "−0.3 to 0 eV": 0.68, "0 to 0.3 eV": 0.33, "0 to 1.5 eV": 0.22}, "shares_at_the_fermi_level_percent": {"Ir 5d": 51, "O 2p": 46, "Ga 4p": 1, "the rest": 2}, "states_at_the_fermi_level_per_eV_per_atom_of_its_element": {"Ga 4s": 0.01, "Ga 4p": 0.024, "Ir 5d": 1.08, "O 2p": 0.32}}, "ground_state": {"method": "r²SCAN", "program": "our DFT code", "energy_above_hull_meV_per_atom": 72, "magnetic_order": "antiferromagnetic", "kind_of_order_is_decided_in_this_method": false}, "notes_on_the_results": {"notes": ["Within 1.5 eV of the Fermi level the density of states, per eV and atom and averaged over about 0.1 eV, is highest (0.73) at −0.20 eV. It stays above half of that from −1.83 to +0.13 eV, which reaches beyond those 1.5 eV. Within 1.5 eV of the Fermi level it is lowest (0.000) at +1.45 eV.", "The remaining notes are on the crystal's structure and ground state.", "The magnetic order is undecided, since the lowest states are too close to rank with confidence.", "Spin–orbit coupling takes the ground state's largest spin moment from 0.54 to 0.32 μB."]}, "run_times": {"this_property": ["Our DFT code, r²SCAN single point with density of states (54 atoms, 96 k-points, 640-point k-mesh for the density of states, spin-polarised): 31 min on 16 vCPUs (AMD EPYC)."]}}